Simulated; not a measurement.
{"formula": "Ni(OH)2", "space_group": "P-3m1", "property": "band gap and magnetic moments under pressure", "method": {"name": "r²SCAN+U+rVV10 (U = 2.4 eV on Ni), from cells of slightly less and more volume with the shape and atoms relaxed, at 0 K", "program": "dft", "known_error": "In our tests of r²SCAN on nine mostly stiff crystals without moments, the gap's dE/d ln V was on average 1.0 eV from the measured one and its dE/dP 7 meV per GPa, though a soft crystal's error per GPa can be many times that, and those tests say nothing of a magnet's slopes."}, "notes": ["Its molecules, chains or layers are only weakly bound to one another, so the modulus, and any slope per GPa, is rough.", "The remaining notes are on the crystal's structure and ground state.", "In our tests on oxides of divalent Mn or Ni, the gap in r²SCAN with a U was mostly too narrow, by up to 1.8 eV.", "r²SCAN+U+rVV10 can choose the wrong magnetic order, or give one to a crystal that really has none."], "structure": {"cell": {"a": 3.124, "c": 4.474}, "sites": [["Ni", "1a", 0, 0, 0], ["O", "2d", "1/3", "2/3", 0.2267], ["H", "2d", "1/3", "2/3", 0.4421]], "relaxed_in": "r²SCAN+U+rVV10 (U = 2.4 eV on Ni)", "starting_structure": "a calculated one from the Materials Project"}, "values": {"gap_slope_with_pressure_meV_per_GPa": 76.6, "gap_slope_with_log_volume_eV": -4.97, "least_direct_gap_slope_with_log_volume_eV": -5.03, "log_moment_slope_with_log_volume": 0.01, "hydrostatic_bulk_modulus_GPa": 64.9}, "measured": ["Measured: bulk modulus 88 GPa."], "ground_state": {"method": "r²SCAN+U+rVV10", "program": "dft", "energy_above_hull_meV_per_atom": 0, "band_gap_eV": 3.66, "magnetic_order": "antiferromagnetic"}, "notes_on_the_results": {"notes": ["With 2% less and more volume (steps of 0.02 in ln V), and the shape and atoms relaxed, in the same magnetic order, the pressure changes by +1.39 and −1.21 GPa, which is a bulk modulus of 64.9 GPa. Each 1% of volume changes a by 0.17% and c by 0.67%.", "The r²SCAN+U+rVV10 gap changes by +100 meV when squeezed and by −99 meV when stretched, so dE/d ln V is −4.97 eV and dE/dP is 76.6 meV per GPa.", "The least direct gap changes by +101 meV when squeezed and by −100 meV when stretched, so its dE/d ln V is −5.03 eV and its dE/dP is 77.6 meV per GPa.", "The integral of the spin density's size, which is 0.41 μB per atom, changes by −0.02% when squeezed and by +0.02% when stretched, so d ln m/d ln V is 0.01."]}, "run_times": {"this_property": ["r²SCAN+U+rVV10 relaxation in a fixed cell, 5 runs (10 atoms, 576 k-points, spin-polarised): from 7 s (1 step) to 12 s (5 steps) on 16 vCPUs (AMD EPYC), summing to 44 s.", "r²SCAN+U+rVV10 single point with band energies, 3 runs (10 atoms, 576 k-points, bands at 51 k-points, spin-polarised): 7 to 9 s each on 16 vCPUs (AMD EPYC), summing to 24 s.", "Together these used 18 vCPU-minutes."]}}